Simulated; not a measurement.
{"formula": "FeOCl", "space_group": "Pmmn", "property": "the gap in a hybrid made for molecules, with unscreened exchange at long range", "method": {"name": "a long-range corrected hybrid, starting from the crystal as relaxed in r²SCAN+U+rVV10 (U = 2.5 eV on Fe)", "program": "dft", "settings": {"hybrid": "LC-wPBE"}, "run_in": "LC-ωPBE", "as_run": ["The DFT code calculated the crystal as relaxed in r²SCAN+U+rVV10, with no atom moved and in its magnetic order, in LC-ωPBE, which has no exact exchange at short range and 100% at long range, on PBE."], "in_general": "CAM-B3LYP (Yanai et al., 2004) and LC-ωPBE (Vydrov and Scuseria, 2006) lack a crystal's screening. Spin–orbit coupling and zero-point motion are left out. Allowing for those, in our tests CAM-B3LYP's gaps were 1 to 3 eV too wide in semiconductors and main-group oxides, and LC-ωPBE's 4 to 5, reaching 5 and 7 with partly filled d shells. CAM-B3LYP was within about 1 eV in alkali halides and alkaline-earth fluorides. The DFT code gives the levels and the moments. Our own scripts find the band edges, taking levels between the k-mesh's points from a like hybrid of shorter range."}, "values": {"band_gap_by_LC-ωPBE_in_eV": 8.1}, "structure": {"origin_choice": 2, "cell": {"a": 3.297, "b": 3.779, "c": 7.9}, "sites": [["Fe", "2a", 0.25, 0.25, 0.1155], ["O", "2b", 0.25, 0.75, 0.048], ["Cl", "2b", 0.25, 0.75, 0.668]], "relaxed_in": "r²SCAN+U+rVV10 (U = 2.5 eV on Fe)", "starting_structure": "a measured one from the Crystallography Open Database"}, "notes_on_the_results": {"notes": ["The DFT code calculated the crystal as relaxed in r²SCAN+U+rVV10, with no atom moved and in its magnetic order, in LC-ωPBE, which has no exact exchange at short range and 100% at long range, on PBE.", "Band gap (LC-ωPBE): 8.10 eV, indirect. The least direct gap is 8.13 eV. That is in the zone of the magnetic cell, which is twice as large as the crystal's primitive cell and folds its bands. r²SCAN+U+rVV10's own gap is 2.14 eV, and its least direct gap is 2.16 eV.", "Moments in LC-ωPBE: Fe 3.95 (3.89 before), O 0.17 (0.18 before), Cl 0.17 (0.18 before) μB, with a net moment of 0.00 μB per formula unit."]}, "run_times": {"this_calculation": ["LC-ωPBE single point (12 atoms, 32 k-points, spin-polarised): 2.3 min on 16 vCPUs (Intel Xeon).", "The DFT code, double-range-separated hybrid single point with band energies (12 atoms, 32 k-points, bands at 3 k-points, spin-polarised): 2.9 min on 16 vCPUs (AMD EPYC).", "Together these used 82 vCPU-minutes."]}}